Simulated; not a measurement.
{"material": "amorphous SiO₂/largely crystalline HfO₂ with an oxide layer of 75% Li and 25% Ca", "family": "dipole layers between amorphous silica and largely crystalline hafnia", "design": {"dopant": "Li", "codopant": "Ca", "share": 25}, "added_cations_1e14_per_cm2": {"Ca": 1.81, "Li": 5.44}, "method": "Learned potentials made this structure. NEP89 quenched the two films, and PET-MAD relaxed them, and then, with every mass set to 25 u, melted the middle of the stack at 5000 K, held it at 3200 K for 4.5 ps, cooled it to 1400 K in 9 ps and then to 100 K, and relaxed it. r²SCAN at 500 eV (PAW, Γ point, dipole correction) then relaxed it for up to 12 steps, towards 0.12 eV/Å. Atoms tagged 0 stayed where the potentials put them, and those tagged 2 moved as one body. The undoped stacks' and crystalline oxides' values were calculated beforehand in the DFT code, with the same PAW files. A threshold shift is the vacuum step of a blank, which is the same stack with a layer of HfO₂, less this stack's.", "check_against_measurements": "This method missed its check: for six elements, differences between mean shifts were 0.32 V off, where 0.25 was allowed and predicting no change gives 0.44. That supports a large change's direction, and not its size. The other quantities are unchecked. No measured shift was compared for Ca. No measured shift was compared for Li.", "limits": "There is no silicon channel, gate metal or fixed charge, and the layer was put at the interface by hand. The potentials have no explicit long-range electrostatics. PET-MAD's energies favour large dipoles more than r²SCAN's do, so it probably exaggerates differences between layers. The slab's free faces can set its gap. The melt's height is fixed by an assumed volume for each oxide, which the added thickness mostly repeats.", "note": "This is one small glass. Its step scatters from glass to glass by 0.6 to 1.2 V, depending on the layer, so only the mean of many is a prediction. A state's shares are as the DFT code divides it among the atoms, and another division would give other shares.", "zero_of_the_shifts": "The blank only adds HfO₂ to HfO₂, which should shift nothing, yet its vacuum step lies 0.26 ± 0.05 V from that of the stack with no layer, for an unknown cause. So the zero of these shifts is unsure by about that much, and those from the blank were mostly more negative than the measured ones.", "threshold_shift_of_all_cells_V": {"mean": -0.872, "standard_error": 0.086, "cells": 127, "mean_from_the_stack_with_no_layer": -0.613}, "r2SCAN": {"vacuum_step_hafnia_less_silica_eV": -1.082, "slab_gap_eV": 4.085, "highest_filled_state_shares": {"O": 0.9, "Si": 0.01, "Hf": 0.05, "Li": 0.03, "Ca": 0.0}, "lowest_empty_state_shares": {"O": 0.4, "Si": 0.0, "Hf": 0.6, "Li": 0.0, "Ca": 0.0}, "threshold_shift_V": -0.558, "largest_force_left_eV_per_angstrom": 0.077, "dopants": {"Ca": {"effective_coordination_number": 5.26, "oxygen_bond_angstrom": 2.317, "share_of_its_oxygens_on_Si": 0.36, "share_of_its_oxygens_on_Hf": 0.82}, "Li": {"effective_coordination_number": 3.19, "oxygen_bond_angstrom": 1.93, "share_of_its_oxygens_on_Si": 0.64, "share_of_its_oxygens_on_Hf": 0.43}}, "Si_O_Si_bridges": 43, "oxygens_on_one_Si": 10, "O_O_bonds": 0}, "HSE06_on_that_structure": {"vacuum_step_hafnia_less_silica_eV": -1.212, "slab_gap_eV": 5.119}, "structure_from_the_learned_potentials": {"cell_angstrom": [10.5, 10.5, 28.0], "elements": "O O Si O Si O Si O O O O Si O Si O O Si O O O O O O Si O O O O Si O O O Si Si Si O O Si O O Si O Si O O Si Si O O Si O Si Si O Si Si O O O O O O O O O O O Si O O Si Si O O Hf Hf O O O Hf Hf O O O O Hf Hf O Hf O Hf Hf O O O O O O O Hf Hf O O O O O O O O O Hf Hf O O O Hf Hf O O Hf O Hf O O O O Hf O Hf Hf O Hf Hf O O O O O Hf O Hf O O O Li Ca Li Li Li O O O O O Ca Li Li", "tags": "0000110011101101010100000011000010000101101100111010111101000110010010101112212211121221222121112122111121111221121212222122211122211222121212211111111111111", "positions_angstrom": [[2.664, 7.051, 7.652], [5.564, 3.476, 8.124], [6.219, 0.589, 7.154], [2.446, 10.055, 9.064], [5.044, 4.321, 11.906], [9.297, 1.146, 10.29], [6.163, 3.412, 6.623], [1.375, 8.033, 5.619], [6.201, 7.127, 14.847], [6.709, 6.672, 10.219], [0.367, 6.975, 12.178], [8.824, 4.387, 7.441], [4.834, 5.954, 11.965], [6.123, 9.934, 12.155], [7.292, 1.156, 8.266], [9.108, 4.993, 14.059], [5.41, 6.345, 6.13], [4.129, 7.252, 9.899], [6.736, 7.254, 5.82], [0.178, 9.236, 10.509], [0.376, 8.959, 7.871], [8.032, 5.595, 8.121], [9.531, 3.603, 8.681], [0.558, 3.048, 8.703], [3.46, 4.846, 8.702], [6.916, 9.828, 6.419], [6.656, 4.267, 12.203], [7.11, 10.237, 10.836], [0.179, 8.973, 6.272], [4.008, 6.889, 5.436], [3.392, 2.081, 8.724], [5.607, 4.732, 5.806], [7.683, 3.006, 12.062], [7.649, 8.38, 6.611], [3.836, 6.4, 8.579], [9.908, 4.815, 6.301], [5.872, 1.86, 6.157], [10.215, 2.158, 11.21], [5.21, 6.528, 7.728], [1.433, 7.433, 9.748], [1.224, 1.614, 14.074], [7.77, 8.082, 8.222], [5.346, 7.132, 10.954], [9.284, 6.924, 10.088], [9.162, 8.438, 5.974], [3.307, 0.58, 8.101], [7.952, 6.812, 9.191], [2.772, 1.497, 13.73], [9.233, 3.406, 11.614], [0.934, 4.253, 6.195], [4.118, 3.764, 13.056], [4.21, 3.451, 8.987], [7.68, 1.015, 9.942], [6.788, 9.601, 13.674], [1.22, 9.002, 9.234], [7.279, 8.359, 14.654], [0.987, 2.714, 5.574], [4.588, 3.523, 10.565], [1.383, 4.032, 7.724], [1.86, 5.415, 5.562], [4.829, 0.07, 7.85], [0.919, 2.771, 10.261], [7.046, 2.271, 10.746], [2.594, 0.757, 6.646], [7.766, 3.491, 6.642], [0.354, 1.64, 12.617], [0.278, 0.039, 5.766], [2.464, 6.873, 6.032], [5.469, 8.465, 11.806], [0.528, 1.597, 7.955], [0.12, 7.575, 10.741], [1.073, 1.298, 6.425], [5.729, 3.827, 15.133], [4.52, 5.631, 16.768], [8.489, 5.246, 18.453], [2.374, 8.781, 22.144], [0.903, 8.784, 20.75], [4.977, 0.501, 12.382], [8.874, 8.792, 20.543], [2.376, 1.779, 22.143], [8.768, 8.839, 18.406], [10.098, 0.097, 18.883], [7.531, 7.218, 18.467], [1.228, 0.032, 22.564], [9.715, 1.742, 16.788], [2.375, 5.277, 22.141], [10.292, 3.53, 21.028], [1.674, 2.089, 17.589], [7.628, 5.282, 22.128], [3.673, 7.029, 22.513], [5.038, 7.031, 21.038], [3.459, 1.629, 18.361], [3.672, 0.03, 22.519], [4.516, 1.858, 16.75], [7.197, 1.954, 16.745], [4.723, 0.055, 18.927], [8.875, 1.781, 20.546], [7.901, 2.362, 13.499], [0.906, 5.279, 20.745], [5.036, 0.031, 21.04], [3.473, 5.447, 18.422], [7.583, 10.443, 18.499], [2.409, 10.234, 17.841], [2.332, 7.253, 18.281], [3.62, 8.785, 20.558], [7.418, 8.774, 16.265], [10.333, 8.762, 17.022], [4.421, 3.566, 18.743], [0.811, 0.358, 15.033], [6.15, 8.782, 20.744], [5.039, 3.53, 21.037], [0.411, 3.494, 16.861], [9.942, 3.51, 18.799], [6.152, 1.779, 20.751], [1.802, 4.882, 17.476], [10.293, 7.031, 21.026], [3.656, 8.788, 18.449], [8.925, 7.034, 22.496], [6.482, 0.029, 22.562], [7.627, 8.782, 22.129], [8.878, 5.283, 20.543], [10.086, 6.584, 13.95], [1.228, 3.531, 22.564], [8.923, 0.034, 22.506], [3.624, 1.778, 20.557], [4.743, 8.636, 16.836], [0.622, 0.199, 17.03], [1.064, 6.741, 15.26], [7.63, 1.78, 22.134], [10.29, 0.034, 21.031], [3.672, 3.526, 22.513], [6.092, 7.071, 17.01], [8.467, 1.798, 18.429], [6.152, 5.282, 20.743], [6.483, 3.534, 22.559], [1.23, 7.028, 22.559], [4.85, 7.012, 18.92], [8.923, 3.533, 22.499], [0.694, 6.793, 17.194], [3.624, 5.277, 20.557], [5.933, 3.491, 17.021], [0.906, 1.782, 20.748], [6.484, 7.033, 22.557], [7.356, 3.51, 18.748], [9.734, 3.374, 13.619], [4.503, 5.566, 14.491], [8.198, 1.699, 15.164], [4.35, 2.549, 14.535], [3.591, 10.418, 13.423], [8.728, 7.957, 14.126], [10.006, 6.964, 18.919], [0.748, 2.993, 14.867], [7.079, 5.259, 16.972], [9.798, 5.277, 16.881], [6.005, 0.051, 16.899], [3.799, 2.008, 12.192], [7.365, 4.334, 14.317]]}, "structure_after_r2SCAN": {"cell_angstrom": [10.5, 10.5, 28.0], "elements": "O O Si O Si O Si O O O O Si O Si O O Si O O O O O O Si O O O O Si O O O Si Si Si O O Si O O Si O Si O O Si Si O O Si O Si Si O Si Si O O O O O O O O O O O Si O O Si Si O O Hf Hf O O O Hf Hf O O O O Hf Hf O Hf O Hf Hf O O O O O O O Hf Hf O O O O O O O O O Hf Hf O O O Hf Hf O O Hf O Hf O O O O Hf O Hf Hf O Hf Hf O O O O O Hf O Hf O O O Li Ca Li Li Li O O O O O Ca Li Li", "tags": "0000110011101101010100000011000010000101101100111010111101000110010010101112212211121221222121112122111121111221121212222122211122211222121212211111111111111", "positions_angstrom": [[2.664, 7.051, 7.652], [5.564, 3.476, 8.124], [6.219, 0.589, 7.154], [2.446, 10.055, 9.064], [4.927, 4.377, 11.89], [9.239, 1.194, 10.281], [6.163, 3.412, 6.623], [1.375, 8.033, 5.619], [5.796, 7.44, 14.718], [6.691, 6.674, 10.209], [0.262, 7.05, 12.193], [8.824, 4.387, 7.441], [4.766, 6.016, 11.916], [5.942, 10.054, 12.034], [7.292, 1.156, 8.266], [8.937, 5.061, 14.016], [5.41, 6.345, 6.13], [4.118, 7.305, 9.86], [6.736, 7.254, 5.82], [0.142, 9.271, 10.484], [0.376, 8.959, 7.871], [8.032, 5.595, 8.121], [9.531, 3.603, 8.681], [0.558, 3.048, 8.703], [3.46, 4.846, 8.702], [6.916, 9.828, 6.419], [6.534, 4.31, 12.18], [7.01, 10.316, 10.786], [0.179, 8.973, 6.272], [4.008, 6.889, 5.436], [3.392, 2.081, 8.724], [5.607, 4.732, 5.806], [7.589, 3.083, 11.994], [7.649, 8.38, 6.611], [3.836, 6.4, 8.579], [9.908, 4.815, 6.301], [5.872, 1.86, 6.157], [10.126, 2.245, 11.174], [5.21, 6.528, 7.728], [1.422, 7.459, 9.778], [1.082, 1.775, 14.029], [7.77, 8.082, 8.222], [5.329, 7.176, 10.918], [9.274, 6.934, 10.066], [9.162, 8.438, 5.974], [3.307, 0.58, 8.101], [7.939, 6.811, 9.186], [2.632, 1.586, 13.708], [9.135, 3.501, 11.539], [0.934, 4.253, 6.195], [3.875, 3.887, 12.955], [4.21, 3.451, 8.987], [7.632, 1.068, 9.92], [6.528, 9.876, 13.6], [1.209, 9.019, 9.238], [6.952, 8.589, 14.542], [0.987, 2.714, 5.574], [4.553, 3.528, 10.559], [1.383, 4.032, 7.724], [1.86, 5.415, 5.562], [4.829, 0.07, 7.85], [0.886, 2.805, 10.265], [6.986, 2.348, 10.669], [2.594, 0.757, 6.646], [7.766, 3.491, 6.642], [0.234, 1.751, 12.583], [0.278, 0.039, 5.766], [2.464, 6.873, 6.032], [5.454, 8.51, 11.755], [0.528, 1.597, 7.955], [0.083, 7.615, 10.733], [1.073, 1.298, 6.425], [5.44, 4.132, 14.974], [4.151, 5.904, 16.6], [8.112, 5.579, 18.273], [1.934, 9.122, 21.963], [0.464, 9.126, 20.569], [4.708, 0.543, 12.104], [8.435, 9.134, 20.362], [1.936, 2.121, 21.962], [8.342, 9.159, 18.211], [9.664, 0.442, 18.719], [7.121, 7.535, 18.333], [0.788, 0.374, 22.383], [9.355, 2.07, 16.593], [1.935, 5.619, 21.96], [9.852, 3.872, 20.847], [1.269, 2.419, 17.505], [7.189, 5.624, 21.947], [3.233, 7.371, 22.333], [4.598, 7.373, 20.857], [3.081, 1.966, 18.19], [3.232, 0.372, 22.338], [4.125, 2.212, 16.565], [6.829, 2.28, 16.568], [4.346, 0.396, 18.739], [8.435, 2.123, 20.365], [7.793, 2.43, 13.42], [0.467, 5.621, 20.564], [4.596, 0.373, 20.86], [3.081, 5.772, 18.245], [7.18, 10.774, 18.284], [2.038, 10.574, 17.707], [1.963, 7.59, 18.104], [3.181, 9.127, 20.377], [7.1, 9.031, 16.14], [9.954, 9.088, 16.888], [4.039, 3.897, 18.589], [0.56, 0.561, 14.965], [5.71, 9.124, 20.564], [4.599, 3.872, 20.856], [0.058, 3.818, 16.689], [9.547, 3.842, 18.61], [5.713, 2.121, 20.57], [1.414, 5.207, 17.334], [9.854, 7.373, 20.846], [3.286, 9.129, 18.267], [8.486, 7.376, 22.315], [6.042, 0.371, 22.382], [7.188, 9.124, 21.948], [8.438, 5.625, 20.362], [9.776, 6.733, 13.872], [0.788, 3.873, 22.384], [8.484, 0.376, 22.325], [3.184, 2.12, 20.376], [4.374, 8.973, 16.656], [0.253, 0.518, 16.928], [0.74, 7.055, 15.147], [7.19, 2.122, 21.953], [9.85, 0.376, 20.85], [3.233, 3.868, 22.332], [5.694, 7.373, 16.874], [8.081, 2.127, 18.243], [5.713, 5.624, 20.562], [6.043, 3.876, 22.378], [0.791, 7.37, 22.378], [4.455, 7.344, 18.734], [8.483, 3.874, 22.318], [0.313, 7.136, 17.061], [3.184, 5.619, 20.376], [5.569, 3.825, 16.87], [0.466, 2.124, 20.568], [6.044, 7.375, 22.376], [6.964, 3.841, 18.573], [9.609, 3.487, 13.533], [4.164, 5.81, 14.317], [7.999, 1.888, 15.123], [4.015, 2.786, 14.524], [3.393, 10.513, 13.267], [8.344, 8.047, 13.98], [9.593, 7.29, 18.75], [0.64, 3.194, 14.767], [6.716, 5.595, 16.8], [9.431, 5.616, 16.709], [5.628, 0.382, 16.661], [3.591, 2.119, 12.114], [7.147, 4.457, 14.206]]}, "run_times": ["melt and quench of 2 cells with the learned potential PET-MAD, 64 runs (157 atoms): 1,968 to 5,883 s each on 4 vCPUs (AMD EPYC, Intel Xeon).", "r²SCAN relaxation, 127 runs (157 atoms): 94 to 970 s each on 16 vCPUs (AMD EPYC, Intel Xeon).", "HSE06 single point, 4 runs (157 atoms): 369 to 795 s each on 16 vCPUs (AMD EPYC, Intel Xeon)."]}